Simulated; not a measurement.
{"formula": "MgCu4Sn", "space_group": "F-43m", "property": "electric field gradients and quadrupole couplings", "method": {"name": "r²SCAN", "program": "dft", "known_error": "In our tests on 74 crystals, 83 quadrupole couplings of various elements lay typically 10% from the measured ones, and within 25% four times in five, though small ones can be far off."}, "notes": ["The gradients are for atoms at rest. Vzz is the tensor's principal value of largest size. A coupling is the size of eQVzz/h, for the isotope's tabulated quadrupole moment Q (Stone, IAEA, INDC(NDS)-0833, 2021).", "Spin–orbit coupling is left out, which can move the gradients at and beside Sn. In our tests it moved some heavy elements' by next to nothing, and Bi's in Bi₂Se₃ by over half."], "structure": {"cell": {"a": 6.989}, "sites": [["Mg", "4a", 0, 0, 0], ["Cu", "16e", 0.6255, 0.6255, 0.6255], ["Sn", "4c", 0.25, 0.25, 0.25]], "relaxed_in": "r²SCAN", "starting_structure": "a calculated one from the Materials Project"}, "values": {"sites": {"Mg": {"Vzz_1e21_V_per_m2": 0.0}, "Cu": {"Vzz_1e21_V_per_m2": -6.83, "asymmetry": 0.0, "Vzz_axis": "along ⟨111⟩", "isotope": "63Cu", "quadrupole_coupling_size_MHz": 36.3, "highest_NQR_line_MHz": 18.2}, "Sn": {"Vzz_1e21_V_per_m2": 0.0}}}, "ground_state": {"method": "r²SCAN", "program": "dft", "energy_above_hull_meV_per_atom": 0, "magnetic_order": "none"}, "notes_on_the_results": {"notes": ["By Löwdin's projections, Cu's d orbitals hold 9.80 electrons, and dxy + dx²−y² − (dxz + dyz)/2 − dz² is +0.01, with z along the axis of Vzz. These counts move charge from anions to cations, so they compare only between sites with like neighbours, and to about 0.03 electron. A positive imbalance makes Vzz more positive, but uneven p orbitals, which aren't counted, often outweigh it."]}, "run_times": {"this_property": ["r²SCAN single point with electric field gradients, 2 runs (6 atoms): 18 s (13×13×13 k-mesh) and 37 s (17×17×17 k-mesh) on 4 vCPUs (AMD EPYC).", "r²SCAN single point (6 atoms, 1,024 k-points): 15 s on 4 vCPUs (AMD EPYC).", "Together these used 4.7 vCPU-minutes."]}}